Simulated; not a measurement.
{"formula": "EuAlTeO6", "space_group": "P312", "property": "magnetic ground state among collinear orders", "method": {"name": "r²SCAN", "program": "dft", "known_error": "On compounds whose moments are Eu's in our tests, it told rightly whether a magnet has a net moment or is an antiferromagnet in 40 of 65, gave a net moment to 25 of the 51 antiferromagnets, and gave moments to all 6 that have no magnetic order. Its competing phases and elements may have used any of our builds. Put on one zero, their energies agreed within 0.13 meV per atom in nine of ten, but about one magnetic run in fifty ended in another state."}, "notes": ["The moments are spins alone, and a site's is that within a sphere whose radius is about 0.4 of its atom's shortest bond.", "The values with spin–orbit coupling rest on a further run, with no atom moved and the spins started along c. All the others leave it out.", "r²SCAN puts Eu's filled 4f levels too high, which narrows the gap of a compound of divalent Eu or closes it, and its volume can be 5% too small. It also binds trivalent Eu too weakly, by about 0.6 eV for each Eu atom beyond its usual error, in our test against measurement.", "Beside the open 4f shell of trivalent Ce, Eu or Yb, the gap in r²SCAN usually opens at the 4f levels, and was 4 to 8 times too narrow in our tests on five oxides."], "caution": "Some of these results are doubtful; see the notes after them.", "structure": {"cell": {"a": 5.038, "c": 5.022}, "sites": [["Eu", "1a", 0, 0, 0], ["Al", "1d", "1/3", "2/3", 0.5], ["Te", "1f", "2/3", "1/3", 0.5], ["O", "6l", 0.002, 0.3706, 0.7113]], "relaxed_in": "r²SCAN", "starting_structure": "a calculated one from the Alexandria database"}, "values": {"magnetic_order": "ferromagnetic", "kind_of_order_is_decided_in_this_method": false, "net_moment_μB_per_formula_unit": 6.0, "magnetisation_T": 0.63, "site_moments_μB": {"Eu": 5.97}, "with_spin_orbit": {"sizes_of_spin_moments_μB": {"Eu": 5.94}, "net_spin_moment_μB_per_formula_unit": 5.98}, "without_it_on_the_same_k_points": {"sizes_of_spin_moments_μB": {"Eu": 5.97}, "net_spin_moment_μB_per_formula_unit": 6.0}, "list_of_orders_from_another_structure_or_filling": [{"order": "parallel spins", "energy_meV_per_magnetic_atom": 0}, {"order": "spins opposed in half of the Eu–Eu pairs at 5.02 Å and all at 5.05 Å", "energy_meV_per_magnetic_atom": 0.8}, {"order": "spins opposed in none of the Eu–Eu pairs at 5.02 Å and all at 5.05 Å", "energy_meV_per_magnetic_atom": 1.4}, {"order": "spins opposed in half of the Eu–Eu pairs at 5.02 Å and half at 5.05 Å", "energy_meV_per_magnetic_atom": 1.5}]}, "ground_state": {"method": "r²SCAN", "program": "dft", "energy_above_hull_meV_per_atom": 0}, "notes_on_the_results": {"notes": ["By their coarse meshes of k-points, the list's energies can be several meV off.", "The runs in the list of orders had another structure, spin state or filling of the orbitals than the ground state, so their energies don't measure the coupling of its spins.", "Its Eu has a moment of about 6 μB, which marks it as trivalent, or nearly so. The real trivalent ion has no moment in its ground state, since its orbital moment, which is left out here, cancels its spin. r²SCAN also puts its one empty majority-spin 4f level at or just above the Fermi level, which closes any real gap or makes it far too narrow.", "The magnetic order is undecided, since the lowest states are too close to rank with confidence. One of them has opposed spins and no net moment, and the values are for another.", "This is the lowest state found from 12 collinear starts. The list's distances and energies, per Eu, are from rougher runs with fewer k-points, on one structure close to the final one. With the two compared states relaxed and with the full k-points, the best other state lies 0.8 meV per Eu higher. In the rougher runs, an opposed order at +1.4 meV per Eu has a gap in r²SCAN that is 0.14 eV wider than parallel spins'. The list leaves out further states, from +1.9 up.", "Parallel spins gain 169 meV per Eu on leaving the crystal's symmetry, under which the electrons share a degenerate level's orbitals equally. That comes from filling some of those orbitals rather than others, together with the distortion, and mostly from the filling if the atoms hardly move.", "Spin–orbit coupling, which the search of orders leaves out, splits an f shell's levels by itself, so the real crystal may gain nothing by distorting.", "A distortion to a lower symmetry strains the crystal by up to 0.7% and shifts atoms by up to 0.01 Å, which is averaged out in the structure that is given."]}}